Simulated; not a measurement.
{"material": "In(101) on MgB₂(10−11) (aluminium diboride structure)", "family": "metal films on borides", "design": {"metal": "In(101)", "substrate": "MgB2(10-11)"}, "interface": "In(101) on MgB₂(10−11) (aluminium diboride structure)", "metal_structure": "body-centred tetragonal", "model": "A clean film on a clean face, at 0 K. It is strained to a common cell with at least six of its atoms to a layer, and never to a smaller one or a multiple of that, even where the two lattices match, so it usually meets the face at many different sites. The work of adhesion is the work to part them, or twice the metal's surface energy if that is less. The contact angle follows from it by the Young–Dupré equation.", "method": "r²SCAN+rVV10 with PAW at 450 eV, in the DFT code. The learned potential PET-MAD searched for the face's reconstruction and the film's placing, and DFT relaxed the lowest that it found, with the ceramic's lower half held and the film's outer layers rigid. There is no dipole correction. Each material's crystal and surface energy, and an insulator's band edges, were calculated once beforehand, and aren't among this design's timed runs.", "check_against_measurements": {"summary": "The work of adhesion was compared with published wetting, mostly read at second hand (Samsonov 1973, Passerone 2006 and 2007, and others). Nearly all is of liquid drops, whose works were divided by 0.78, the median ratio of the liquids' measured tensions to the calculated surface energies. On 18 pairs, changes were 1.21 J/m² off, against 1.36 for predicting none. All 18 were calculated to wet fully, though 13 were measured at over 90°, perhaps on oxidised faces. Each value is then twice the metal's surface energy, whatever the substrate. With one disputed pair, Cu on TiB₂, the method is no better than predicting no change. The height is unchecked. Those pairs are all on TiB₂, ZrB₂ and HfB₂, so the other borides are unchecked, as are films of Sb, Bi and compounds.", "properties": {"work of adhesion": {"bar": "missed, with an error in a change of 1.21 J/m² where at most 0.45 was allowed, and 55% of signs right where 80% were needed", "least_change_taken_as_resolved": "1.3 J/m²"}}}, "work_of_adhesion_J_per_m2": 1.03, "work_to_part_J_per_m2": 1.41, "work_to_part_before_sides_relax_J_per_m2": 1.71, "work_to_part_by_PET_MAD_J_per_m2": 1.21, "given_back_as_sides_relax_J_per_m2": {"film": 0.13, "ceramic": 0.17}, "contact_angle_degrees": 0, "metal_surface_energy_J_per_m2": 0.52, "ceramic_surface_energy_mean_of_both_faces_J_per_m2": 2.13, "first_layer_above_highest_ceramic_atom_angstrom": 2.33, "first_layer_to_nearest_ceramic_atom": {"In–B": {"least_angstrom": 2.42, "mean_angstrom": 2.71, "film_atoms": 7, "film_atoms_near_the_least": 5, "near_means_within_angstrom": 0.35}, "In–Mg": {"least_angstrom": 3.03, "mean_angstrom": 3.13, "film_atoms": 7, "film_atoms_near_the_least": 7, "near_means_within_angstrom": 0.35}}, "in_the_top_angstrom_of_a_cell_of_the_bare_face": "2 B and 1 Mg", "area_angstrom2": 67.4, "film_principal_strains": [0.0304, -0.0157], "angle_as_laid_between_film_shortest_in_plane_bond_and_face_shortest_repeat_degrees": 70.8, "k_mesh": [3, 3, 1], "crystals": ["MgB₂ is indexed in P6/mmm, with a = 3.067 Å, c = 3.504 Å, as DFT relaxed it. It started from the Crystallography Open Database's entry 1000026, which PET-MAD relaxed first."], "structure_relaxed_by_PET_MAD": {"cell_angstrom": [[-8.303, 2.896, 0.0], [-6.677, -5.793, 0.0], [0.0, 0.0, 28.378]], "elements": ["B", "B", "B", "B", "B", "Mg", "Mg", "Mg", "Mg", "Mg", "B", "B", "B", "B", "B", "B", "B", "B", "B", "B", "Mg", "Mg", "Mg", "Mg", "Mg", "B", "B", "B", "B", "B", "B", "B", "B", "B", "B", "Mg", "Mg", "Mg", "Mg", "Mg", "B", "B", "B", "B", "B", "B", "B", "B", "B", "B", "Mg", "Mg", "Mg", "Mg", "Mg", "B", "B", "B", "B", "B", "In", "In", "In", "In", "In", "In", "In", "In", "In", "In", "In", "In", "In", "In", "In", "In", "In", "In", "In", "In", "In", "In", "In", "In", "In", "In", "In", "In"], "positions_angstrom": [[-8.395, -0.322, 5.5], [-4.749, -3.219, 5.5], [-9.406, -3.219, 5.5], [-7.385, 2.574, 5.5], [-3.739, -0.322, 5.5], [-6.136, -1.11, 5.688], [-10.792, -1.11, 5.688], [-7.146, -4.006, 5.688], [-5.125, 1.786, 5.688], [-1.479, -1.11, 5.688], [-8.489, -1.913, 5.85], [-13.145, -1.913, 5.85], [-2.822, 0.983, 5.85], [-7.478, 0.983, 5.85], [-3.832, -1.913, 5.85], [-7.519, -2.251, 7.472], [-12.176, -2.251, 7.472], [-1.852, 0.645, 7.472], [-6.509, 0.645, 7.472], [-2.863, -2.251, 7.472], [-8.894, -0.146, 7.854], [-5.248, -3.043, 7.854], [-9.905, -3.043, 7.854], [-7.884, 2.75, 7.854], [-4.238, -0.146, 7.854], [-6.59, -0.95, 8.158], [-11.247, -0.95, 8.158], [-7.6, -3.846, 8.158], [-5.58, 1.946, 8.158], [-1.933, -0.95, 8.158], [-5.578, -1.302, 9.597], [-10.23, -1.305, 9.6], [-6.582, -4.204, 9.592], [-4.569, 1.595, 9.6], [-9.214, 1.587, 9.595], [-7.904, -2.113, 9.91], [-12.555, -2.119, 9.913], [-2.237, 0.781, 9.901], [-6.891, 0.775, 9.919], [-3.247, -2.117, 9.904], [-9.235, -0.026, 10.295], [-5.595, -2.928, 10.279], [-10.25, -2.921, 10.293], [-8.222, 2.863, 10.288], [-4.586, -0.026, 10.285], [-8.226, -0.393, 11.756], [-4.572, -3.277, 11.715], [-9.229, -3.285, 11.729], [-13.88, -3.288, 11.749], [-3.561, -0.385, 11.712], [-5.896, -1.185, 12.057], [-10.566, -1.176, 12.043], [-6.929, -4.077, 12.032], [-4.893, 1.716, 12.058], [-1.279, -1.181, 12.034], [-8.296, -1.986, 12.324], [-12.993, -1.965, 12.301], [-2.613, 0.905, 12.287], [-7.332, 0.926, 12.337], [-3.643, -1.986, 12.282], [-10.47, -2.66, 14.724], [-13.539, -1.839, 14.666], [-16.787, -2.299, 14.591], [-14.863, -4.925, 14.696], [-20.157, -2.665, 14.752], [-18.103, -5.155, 14.612], [-15.656, 0.627, 14.611], [-15.59, 0.233, 17.55], [-10.65, -2.668, 17.684], [-13.993, -2.783, 17.49], [-20.593, -2.699, 17.67], [-17.293, -2.674, 17.521], [-15.72, -5.63, 17.506], [-12.371, 0.151, 17.422], [-15.575, 2.171, 20.178], [-10.598, -0.726, 20.178], [-13.924, -0.726, 20.178], [-12.274, -3.622, 20.178], [-17.25, -0.726, 20.178], [-15.6, -3.622, 20.178], [-18.926, -3.622, 20.178], [-17.243, 1.018, 22.878], [-12.266, -1.879, 22.878], [-15.592, -1.879, 22.878], [-13.942, -4.775, 22.878], [-18.918, -1.879, 22.878], [-17.268, -4.775, 22.878], [-13.917, 1.018, 22.878]]}, "structure_relaxed_by_DFT": {"cell_angstrom": [[-8.303, 2.896, 0.0], [-6.677, -5.793, 0.0], [0.0, 0.0, 28.378]], "elements": ["B", "B", "B", "B", "B", "Mg", "Mg", "Mg", "Mg", "Mg", "B", "B", "B", "B", "B", "B", "B", "B", "B", "B", "Mg", "Mg", "Mg", "Mg", "Mg", "B", "B", "B", "B", "B", "B", "B", "B", "B", "B", "Mg", "Mg", "Mg", "Mg", "Mg", "B", "B", "B", "B", "B", "B", "B", "B", "B", "B", "Mg", "Mg", "Mg", "Mg", "Mg", "B", "B", "B", "B", "B", "In", "In", "In", "In", "In", "In", "In", "In", "In", "In", "In", "In", "In", "In", "In", "In", "In", "In", "In", "In", "In", "In", "In", "In", "In", "In", "In", "In"], "positions_angstrom": [[-8.395, -0.322, 5.5], [-4.749, -3.219, 5.5], [-9.406, -3.219, 5.5], [-7.385, 2.574, 5.5], [-3.739, -0.322, 5.5], [-6.136, -1.11, 5.688], [-10.792, -1.11, 5.688], [-7.146, -4.006, 5.688], [-5.125, 1.786, 5.688], [-1.479, -1.11, 5.688], [-8.489, -1.913, 5.85], [-13.145, -1.913, 5.85], [-2.822, 0.983, 5.85], [-7.478, 0.983, 5.85], [-3.832, -1.913, 5.85], [-7.519, -2.251, 7.472], [-12.176, -2.251, 7.472], [-1.852, 0.645, 7.472], [-6.509, 0.645, 7.472], [-2.863, -2.251, 7.472], [-8.894, -0.146, 7.854], [-5.248, -3.043, 7.854], [-9.905, -3.043, 7.854], [-7.884, 2.75, 7.854], [-4.238, -0.146, 7.854], [-6.59, -0.95, 8.158], [-11.247, -0.95, 8.158], [-7.6, -3.846, 8.158], [-5.58, 1.946, 8.158], [-1.933, -0.95, 8.158], [-5.576, -1.307, 9.618], [-10.225, -1.311, 9.618], [-6.585, -4.206, 9.621], [-4.565, 1.59, 9.617], [-9.213, 1.585, 9.62], [-7.914, -2.114, 9.929], [-12.56, -2.121, 9.919], [-2.247, 0.781, 9.916], [-6.898, 0.776, 9.93], [-3.251, -2.119, 9.911], [-9.253, -0.018, 10.301], [-5.621, -2.923, 10.294], [-10.269, -2.918, 10.296], [-8.248, 2.876, 10.302], [-4.607, -0.026, 10.29], [-8.24, -0.387, 11.796], [-4.578, -3.281, 11.759], [-9.257, -3.28, 11.774], [-13.89, -3.284, 11.801], [-3.576, -0.388, 11.75], [-5.925, -1.195, 12.1], [-10.582, -1.169, 12.075], [-6.969, -4.073, 12.089], [-4.917, 1.707, 12.086], [-1.301, -1.178, 12.075], [-8.317, -1.979, 12.354], [-13.011, -1.962, 12.311], [-2.639, 0.907, 12.307], [-7.344, 0.928, 12.349], [-3.659, -1.987, 12.289], [-10.524, -2.742, 14.667], [-13.63, -1.817, 14.708], [-16.871, -2.332, 14.646], [-14.865, -4.928, 14.722], [-20.121, -2.745, 14.747], [-18.165, -5.207, 14.645], [-15.729, 0.636, 14.654], [-15.512, 0.202, 17.547], [-10.568, -2.699, 17.631], [-13.87, -2.778, 17.543], [-20.551, -2.699, 17.636], [-17.185, -2.663, 17.569], [-15.622, -5.655, 17.536], [-12.251, 0.185, 17.504], [-15.59, 2.179, 20.123], [-10.613, -0.718, 20.123], [-13.94, -0.718, 20.123], [-12.289, -3.614, 20.123], [-17.266, -0.718, 20.123], [-15.615, -3.614, 20.123], [-18.941, -3.614, 20.123], [-17.258, 1.026, 22.823], [-12.282, -1.871, 22.823], [-15.608, -1.871, 22.823], [-13.957, -4.767, 22.823], [-18.934, -1.871, 22.823], [-17.283, -4.767, 22.823], [-13.932, 1.026, 22.823]]}, "work_of_adhesion_is_capped": "The calculated work to part is larger than the metal's own work of cohesion, so the work of adhesion is the latter. The work to part is the interface's, and a margin of under about 0.1 J/m² doesn't settle which would break first.", "run_times": ["search of a film's placings with PET-MAD (88 atoms): 84 s on 16 vCPUs (AMD EPYC).", "r²SCAN+rVV10 relaxation of a slab, 5 runs (28 to 88 atoms): 42 to 189 s each on 16 vCPUs (AMD EPYC)."]}